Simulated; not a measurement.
{"formula": "NaTcO4", "space_group": "I4_1/a", "property": "Seebeck coefficient against doping and temperature", "of": {"carriers": "electrons"}, "method": {"name": "Boltzmann equation at a constant relaxation time, on r²SCAN's bands with spin–orbit coupling", "program": "The DFT code and BoltzTraP2 26.3.1", "known_error": "In our only tests with gaps over 1 eV in r²SCAN, on three oxides and TiCoSb, whose gaps reach 2.2 eV, it fell short of all 14 measured coefficients, typically by a third."}, "notes": ["BoltzTraP2 interpolated the bands from 70 k-points that symmetry leaves distinct, and misses further points near the edges by about 2 meV.", "Each mass is that of one parabolic band with as many electrons and the same conductivity or Seebeck coefficient.", "The values without an axis are for grains of all orientations side by side.", "While one sign of carrier conducts, the coefficient depends on how the relaxation time changes with energy, and not on its length. The second set of values has scattering in proportion to the density of states, which in doped crystals missed measurements by more, nearly always falling short, and sometimes had the wrong sign.", "Doping only moves the Fermi level in the static crystal's bands, which is crude at 10²¹ per cm³. Phonon drag and polarons are left out, and whether the crystal can be so doped or so heated isn't calculated.", "The remaining notes are on the crystal's structure and ground state.", "The gap in r²SCAN is typically 20 to 30% too narrow, by our tests."], "caution": "Some of these results are doubtful; see the notes after them.", "values": {"net_doping_per_cm3": [1e+18, 1e+19, 1e+20, 1e+21], "seebeck_coefficient_microvolt_per_K": {"300 K": [-629, -431, -238, -78], "600 K": [-714, -516, -319, -137], "900 K": [-765, -567, -370, -180]}, "seebeck_coefficient_with_scattering_by_density_of_states_microvolt_per_K": {"300 K": [-578, -381, -191, -40], "600 K": [-660, -461, -265, -81], "900 K": [-708, -509, -312, -120]}, "seebeck_coefficient_by_axis_microvolt_per_K": {"a": {"300 K": [-625, -427, -234, -75], "600 K": [-713, -514, -318, -139], "900 K": [-768, -570, -373, -185]}, "c": {"300 K": [-647, -449, -256, -88], "600 K": [-721, -522, -324, -130], "900 K": [-754, -556, -358, -160]}}, "conductivity_over_relaxation_time_1e18_per_ohm_m_s": {"300 K": [0.0098, 0.098, 0.97, 8.6], "600 K": [0.0083, 0.083, 0.82, 7.1], "900 K": [0.0065, 0.065, 0.64, 5.6]}, "conductivity_over_relaxation_time_by_axis_1e18_per_ohm_m_s": {"a": {"300 K": [0.012, 0.12, 1.2, 9.9], "600 K": [0.0098, 0.098, 0.97, 8.3], "900 K": [0.0077, 0.077, 0.76, 6.7]}, "c": {"300 K": [0.0055, 0.055, 0.56, 6.0], "600 K": [0.0052, 0.052, 0.52, 4.7], "900 K": [0.004, 0.04, 0.4, 3.5]}}, "fermi_level_above_the_conduction_band_bottom_eV": {"300 K": [-0.13, -0.07, 0.0, 0.11], "600 K": [-0.31, -0.19, -0.07, 0.08], "900 K": [-0.52, -0.34, -0.16, 0.04]}, "conductivity_mass_in_electron_masses": {"300 K": [2.9, 2.9, 2.9, 3.3], "600 K": [3.4, 3.4, 3.4, 4.0], "900 K": [4.3, 4.4, 4.4, 5.0]}, "seebeck_mass_in_electron_masses": {"300 K": [2.9, 2.9, 2.9, 2.7], "600 K": [2.8, 2.8, 2.8, 2.7], "900 K": [2.7, 2.7, 2.7, 2.7]}, "highest_power_factor_over_relaxation_time_1e10_W_per_m_K2_s": {"300 K": 6.7, "600 K": 14, "900 K": 18}, "doping_at_that_power_factor_per_cm3": {"300 K": 3e+20, "600 K": 7e+20, "900 K": 1e+21}, "seebeck_coefficient_at_that_power_factor_microvolt_per_K": {"300 K": -148, "600 K": -167, "900 K": -180}, "gap_of_these_bands_eV": 3.18}, "structure": {"origin_choice": 2, "cell": {"a": 5.305, "c": 11.659}, "sites": [["Na", "4a", 0, 0.25, 0.125], ["Tc", "4b", 0, 0.25, 0.625], ["O", "16f", 0.133, 0.0177, 0.7078]], "relaxed_in": "r²SCAN", "starting_structure": "a calculated one from the Open Quantum Materials Database"}, "ground_state": {"method": "r²SCAN", "program": "dft", "energy_above_hull_meV_per_atom": 0, "magnetic_order": "none"}, "notes_on_the_results": {"notes": ["The bands have a gap of 3.18 eV, against a gap of 3.18 eV without spin–orbit coupling.", "Within 0.3 eV of their bottom, the conduction bands have minima at Γ (one valley), at Γ (one valley, 0.28 eV higher) and at the zone-boundary point k = (0, 0, 1) (one valley, 0.29 eV higher). Here k is in the reciprocal axes of the conventional cell. Valleys with a barrier of under 15 meV between them count as one.", "The highest power factor is sought among the dopings of 10¹⁷ to 10²¹ per cm³ that give the coefficient the carriers' own sign, and leave the Fermi level within 0.5 eV of the gap. At 900 K it is still rising at one of those limits.", "The remaining notes are on the crystal's structure and ground state.", "Learned potentials relaxed some other structures of this formula and put them higher, and DFT didn't calculate them, so one may still be lower."]}, "run_times": {"this_property": ["r²SCAN+SOC single point with band energies, 2 runs (12 atoms, 75 k-points): 9 s (bands at 39 k-points) and 10 s (bands at 55 k-points) on 16 vCPUs (AMD EPYC).", "BoltzTraP2, band interpolation and Boltzmann transport (12 atoms, 13 bands, 70 irreducible k-points): 7 s on 4 vCPUs (AMD EPYC).", "BoltzTraP2, band interpolation and search for valleys (12 atoms, 13 bands, 70 irreducible k-points): 3 s on 4 vCPUs (AMD EPYC).", "Together these used 5.7 vCPU-minutes."]}}